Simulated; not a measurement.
{"material": "AlN with Zn on 8.33% of the cation sites and Zr on 8.33% of the cation sites, as a (0001) film at -3% biaxial strain", "series": ["AlN with 4 X on cation sites and 4 Zr on cation sites, in a cell of 48 formula units, as a film at -3% strain: the element X changes", "AlN with 4 Zn on cation sites and 4 X on cation sites, in a cell of 48 formula units, as a film at -3% strain: the element X changes", "AlN with 4 Zn on cation sites and 4 Zr on cation sites, in a cell of 48 formula units, as a film: the strain changes", "AlN with n Zn on cation sites and n Zr on cation sites, in a cell of 48 formula units, as a film at -3% strain: the number n changes"], "method": "Plane-wave PAW DFT in our DFT code, with static nuclei, in a neutral periodic cell of 48 formula units, Al40Zn4Zr4N48. Structures were searched with the learned potential PET-MAD, which also proposed the steps, and relaxed on r²SCAN+rVV10's forces at the k-point (¼, ¼, ¼). Values in r²SCAN, PBEsol and LDA are each relaxed again in that functional, on its own lattice, and HSE06's are single points on the r²SCAN+rVV10 structures. Energies, gaps and charges are taken on four k-points that include Γ, after a search for lower electronic states, which also tries spin in the main method, and in the others if the gap is narrow. A gap is between the last filled and the first empty level there, a defect's included. The smooth cutoff is centred at 570 eV, or 510 eV in HSE06. The film is a bulk cell with no surfaces, whose plane is held at this strain from the same composition's stress-free wurtzite phase (positive is tensile). Its height is free. The cations are in one fixed quasi-random arrangement. Coordinations are Hoppe's effective ones, with their weighted bond lengths. The dopants' and vacancies' sites aren't searched again in the reversed state, so it can differ in energy. Uniform reversal is a climbing elastic band on which the columns of atoms along c are held in step. The atoms are otherwise free. A barrier is its top over the starting state. That top wasn't tested for a second unstable direction, so a lower way may lie beside it. The polarisation is half the charge that a reversal moves along c, by Berry phases. Those phases, and the images' and the reversed state's energies, are at (¼, ¼, ¼). The steepest slope is the field along c at which the band's own path would run downhill throughout. Nothing is relaxed in a field, so it only estimates the intrinsic coercive field. Real films switch by nuclei and moving walls, at lower fields. The free path holds no atoms, and its barrier depends on the cell's size. It was searched with PET-MAD, on which its way between the saddles rests. The other methods have only the saddle that is highest in the main one.", "known_errors": ["The checks against measurements give mean differences, for r²SCAN+rVV10 unless another method is named. Our marks were set beforehand. A value's is in brackets, and changes between compositions or stresses have to be within 50% of their size, with 80% going the right way.", "The polarisation, against the remanent one of AlScN, AlBN, AlYN, AlGdN, GaScN and ZnMgO films: 7% off on 15 values (mark 10%); the changes are 37% off; 6 of 6 go the right way. This met our marks.", "The steepest slope of a uniform reversal's energy against its polarisation, in stress-free cells, against alloy films' coercive fields: 4.0 times as large on 9 values (mark 50%). This missed our marks. In clamped AlScN it's 6 times. Films switch by nuclei and moving walls.", "That slope's relative changes, against those of coercive fields: the changes are 39% off; 12 of 14 go the right way. This met our marks.", "Barriers have no measured values. Other dopants weren't checked, nor the effects of vacancies.", "VASP's r²SCAN+rVV10 differs by 1% on 6 barriers (of 228 meV per formula unit on average).", "In undoped crystals, on 24 barriers (of 409 meV per formula unit on average), the differences from the RPA are 3% for r²SCAN+rVV10, 4% for r²SCAN, 8% for PBEsol, 4% for LDA and 2% for HSE06.", "The free path is searched twice, the second time harder, and the lower sound one is kept. ", "Our DFT code warns that the Berry phases' mesh is coarse, but 2×2×4 k-points changed 7 polarisations by 0.2% at most.", "Another quasi-random arrangement of the dopants changed 12 uniform barriers by 4% on average, and 19 meV per formula unit at most."], "starting_state": {"r²SCAN+rVV10": {"a_A": 3.07, "c_A": 5.115, "c_over_a": 1.666, "mean_u": 0.3752, "least_and_most_buckling_of_a_column_A": [0.43, 0.71], "volume_per_cation_site_A3": 20.87, "by_element": {"Al": {"coordination": 4.0, "bond_A": 1.868, "bader_charge_e": 2.5}, "Zn": {"coordination": 4.0, "bond_A": 2.002, "bader_charge_e": 1.09}, "Zr": {"coordination": 4.0, "bond_A": 2.031, "bader_charge_e": 2.27}, "N": {"coordination": 3.9, "bond_A": 1.886, "bader_charge_e": -2.36}}, "mean_stress_in_the_plane_GPa": -14.0}, "gap_eV": {"r²SCAN+rVV10": 2.68, "HSE06": 3.5}}, "uniform_reversal": {"by the layered hexagonal structure": {"motion": "Each buckled layer flattens, and buckles the other way.", "barrier_meV_per_formula_unit": {"r²SCAN+rVV10": 584.9, "r²SCAN": 581.4, "PBEsol": 547.6, "LDA": 566.1, "HSE06": 577.3}, "polarisation_uC_per_cm2": {"r²SCAN+rVV10": 141.5, "r²SCAN": 141.0, "PBEsol": 140.9, "LDA": 143.2}, "steepest_slope_as_a_field_there_and_back_MV_per_cm": {"r²SCAN+rVV10": [47.4, 47.0], "r²SCAN": [47.7, 46.9], "PBEsol": [44.1, 43.6], "LDA": [45.7, 45.3]}, "reversed_state's_energy_meV_per_formula_unit": {"r²SCAN+rVV10": 5.3, "r²SCAN": 5.3, "PBEsol": 4.9, "LDA": 4.9}, "r²SCAN+rVV10": {"anions'_mean_travel_against_the_cations_A": 1.274, "effective_charge_of_an_anion_over_that_travel_e": -2.89, "images": {"charge_switched_uC_per_cm2": [0.0, 5.7, 18.8, 40.4, 68.8, 105.7, 141.3, 177.7, 214.4, 244.3, 265.6, 277.5, 283.0], "energy_meV_per_formula_unit": [0.0, 17.6, 80.4, 204.1, 373.2, 532.7, 585.0, 530.1, 371.3, 194.2, 75.6, 20.4, 5.3], "largest_force_left_eV_per_A": 0.06}}, "top": {"r²SCAN+rVV10": {"a_A": 3.07, "c_A": 4.801, "c_over_a": 1.564, "mean_u": 0.4993, "least_and_most_buckling_of_a_column_A": [0.0, 0.02], "volume_per_cation_site_A3": 19.59, "by_element": {"Al": {"coordination": 3.2, "bond_A": 1.772, "bader_charge_e": 2.52}, "Zn": {"coordination": 3.1, "bond_A": 1.869, "bader_charge_e": 1.08}, "Zr": {"coordination": 3.6, "bond_A": 1.969, "bader_charge_e": 2.28}, "N": {"coordination": 3.2, "bond_A": 1.791, "bader_charge_e": -2.38}}, "mean_stress_in_the_plane_GPa": -47.1}, "gap_eV": {"r²SCAN+rVV10": 2.4, "HSE06": 3.15}}}}, "lowest_free_path_found": {"search": "PET-MAD relaxed 10 paths, towards 1 reversed state. The one that was kept, by its r²SCAN+rVV10 top, began as the route by the layered hexagonal structure, taken by single columns. It has 19 high summits in PET-MAD, of which r²SCAN+rVV10 refined 1.", "barrier_meV_per_formula_unit": {"r²SCAN+rVV10": 96.9, "r²SCAN": 91.7, "PBEsol": 95.9, "LDA": 100.2, "HSE06": 92.2}, "r²SCAN+rVV10": {"barrier_eV_per_cell": 4.65, "barrier_over_the_lowest_uniform_one": 0.17, "columns_at_the_top": {"under a fifth of the way": 7, "on their way": 1, "over four fifths of the way": 16}}, "top": {"r²SCAN+rVV10": {"a_A": 3.07, "c_A": 5.241, "c_over_a": 1.707, "mean_u": 0.5468, "least_and_most_buckling_of_a_column_A": [-0.76, 0.75], "volume_per_cation_site_A3": 21.38, "by_element": {"Al": {"coordination": 3.9, "bond_A": 1.86, "bader_charge_e": 2.5}, "Zn": {"coordination": 3.8, "bond_A": 1.994, "bader_charge_e": 1.1}, "Zr": {"coordination": 3.9, "bond_A": 2.032, "bader_charge_e": 2.27}, "N": {"coordination": 3.8, "bond_A": 1.878, "bader_charge_e": -2.37}}, "mean_stress_in_the_plane_GPa": -14.1}, "gap_eV": {"r²SCAN+rVV10": 2.39, "HSE06": 3.18}}}, "changes": {"from": "AlN with Zn on 8.33% of the cation sites and Zr on 8.33% of the cation sites, as a (0001) film at 0% biaxial strain", "the barrier to uniform reversal by the layered hexagonal structure, in meV per formula unit": {"r²SCAN+rVV10": 226.9, "r²SCAN": 219.1, "PBEsol": 226.0, "LDA": 237.0, "HSE06": 223.7, "methods_agree_on_the_sign": "yes"}, "the barrier on the lowest free path found, in meV per formula unit": {"r²SCAN+rVV10": 9.7, "r²SCAN": 8.2, "PBEsol": 10.2, "LDA": 11.4, "HSE06": 8.0, "methods_agree_on_the_sign": "yes"}, "the polarisation that reverses by the layered hexagonal structure, in μC/cm²": {"r²SCAN+rVV10": 16.3, "r²SCAN": 16.0, "PBEsol": 16.9, "LDA": 17.4, "methods_agree_on_the_sign": "yes"}}, "r²SCAN+rVV10_structure_at_the_top_by_the_layered_hexagonal_structure": {"cell_A": [[9.209, 0.0, 0.0], [0.0, 10.634, 0.0], [0.0, 0.0, 9.603]], "fractional_positions": {"Al": "0.0070 0.9987 0.9696; 0.1701 0.2430 0.9622; 0.0009 0.1623 0.2041; 0.1715 0.4107 0.1871; 0.9887 0.9994 0.4692; 0.1563 0.2475 0.4753; 0.9998 0.1631 0.7330; 0.1655 0.4107 0.7439; 0.0021 0.5012 0.9532; 0.1731 0.7587 0.9374; 0.0049 0.6756 0.1864; 0.1652 0.9264 0.2511; 0.9998 0.5047 0.4856; 0.1601 0.7508 0.4977; 0.9988 0.6687 0.7423; 0.1654 0.9256 0.6925; 0.3313 0.0007 0.9754; 0.4955 0.2463 0.9460; 0.3308 0.1723 0.2401; 0.5014 0.3994 0.1994; 0.5114 0.2456 0.4903; 0.3304 0.1641 0.7013; 0.3393 0.4980 0.9536; 0.4954 0.7514 0.9373; 0.4951 0.9338 0.2468; 0.4993 0.7531 0.4986; 0.4985 0.9260 0.6980; 0.8347 0.2524 0.9525; 0.6624 0.1580 0.1881; 0.6740 0.0003 0.4710; 0.8318 0.2449 0.4872; 0.6690 0.1586 0.7450; 0.8395 0.4146 0.7181; 0.6681 0.4990 0.9415; 0.8306 0.7503 0.9550; 0.8331 0.9237 0.1893; 0.6714 0.4991 0.4986; 0.8363 0.7511 0.4812; 0.6694 0.6712 0.7190; 0.8320 0.9203 0.7466", "Zn": "0.3320 0.0074 0.4674; 0.5057 0.4107 0.7323; 0.3307 0.6672 0.7183; 0.6556 0.9942 0.9691", "Zr": "0.3226 0.6668 0.2131; 0.3366 0.4906 0.4881; 0.8440 0.4127 0.2303; 0.6634 0.6730 0.2219", "N": "0.9991 0.0009 0.2165; 0.1606 0.2494 0.2152; 0.9952 0.1638 0.4738; 0.1487 0.4102 0.4667; 0.9971 0.9997 0.7218; 0.1638 0.2478 0.7216; 0.9996 0.1666 0.9629; 0.1700 0.4136 0.9630; 0.0237 0.5135 0.2032; 0.1522 0.7665 0.2223; 0.9973 0.6658 0.4728; 0.1559 0.9168 0.4740; 0.0026 0.5005 0.7352; 0.1582 0.7576 0.7125; 0.0053 0.6697 0.9552; 0.1679 0.9173 0.9694; 0.3273 0.0083 0.2169; 0.5014 0.2381 0.2149; 0.3326 0.1850 0.4746; 0.5226 0.4078 0.4534; 0.3307 0.0008 0.7257; 0.5019 0.2378 0.7211; 0.3335 0.1661 0.9667; 0.5041 0.4142 0.9760; 0.3378 0.4798 0.2218; 0.4914 0.7721 0.2239; 0.3309 0.6770 0.4553; 0.5056 0.9170 0.4758; 0.3281 0.4931 0.7147; 0.5059 0.7552 0.7113; 0.3311 0.6636 0.9769; 0.4870 0.9094 0.9682; 0.6696 0.9985 0.2361; 0.8311 0.2341 0.2077; 0.6719 0.1647 0.4722; 0.8376 0.4150 0.4740; 0.6708 0.9981 0.7033; 0.8336 0.2505 0.7319; 0.6677 0.1716 0.9604; 0.8355 0.4195 0.9742; 0.6572 0.4909 0.2177; 0.8450 0.7584 0.1995; 0.6673 0.6656 0.4701; 0.8327 0.9105 0.4678; 0.6786 0.5051 0.7220; 0.8331 0.7520 0.7365; 0.6612 0.6654 0.9699; 0.8395 0.9167 0.9675"}}, "run_times": ["one route's r²SCAN+rVV10 relaxations and elastic bands in our DFT code, with starts and steps from PET-MAD (96 atoms): 1,066 s on 8 vCPUs (AMD EPYC 9755).", "a search for paths with PET-MAD, and its r²SCAN+rVV10 saddles in our DFT code, 2 runs (96 atoms): 2,585 to 7,173 s each on 16 vCPUs (Intel Xeon 6975P-C).", "r²SCAN+rVV10 single points in our DFT code, with a search for lower electronic states and Bader charges (96 atoms): 498 s on 8 vCPUs (AMD EPYC 9755).", "the phases, bands and saddle relaxed again in r²SCAN, in our DFT code, with steps from PET-MAD (96 atoms): 438 s on 8 vCPUs (AMD EPYC 9755).", "r²SCAN single points in our DFT code, with a search for lower electronic states (96 atoms): 165 s on 8 vCPUs (AMD EPYC 9755).", "the phases, bands and saddle relaxed again in PBEsol, in our DFT code, with steps from PET-MAD (96 atoms): 471 s on 8 vCPUs (AMD EPYC 9755).", "PBEsol single points in our DFT code, with a search for lower electronic states (96 atoms): 39 s on 8 vCPUs (AMD EPYC 9755).", "the phases, bands and saddle relaxed again in LDA, in our DFT code, with steps from PET-MAD (96 atoms): 1,003 s on 8 vCPUs (AMD EPYC 9755).", "LDA single points in our DFT code, with a search for lower electronic states (96 atoms): 52 s on 8 vCPUs (AMD EPYC 9755).", "HSE06 single points in our DFT code, with a search for lower electronic states (96 atoms): 26 s on one H100.", "r²SCAN+rVV10 single points in our DFT code, with a search for lower electronic states and Berry phases (96 atoms): 409 s on 8 vCPUs (AMD EPYC 9755).", "r²SCAN single points in our DFT code, with a search for lower electronic states and Berry phases (96 atoms): 342 s on 8 vCPUs (AMD EPYC 9755).", "PBEsol single points in our DFT code, with a search for lower electronic states and Berry phases (96 atoms): 110 s on 8 vCPUs (AMD EPYC 9755).", "LDA single points in our DFT code, with a search for lower electronic states and Berry phases (96 atoms): 68 s on 8 vCPUs (AMD EPYC 9755)."]}